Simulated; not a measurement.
{"series": "Rh(C2H4)2(acac)* + O* → Rh(C2H4)2* + CH3C(O)2CHC(CH3)O* (acac is acetylacetonate, C5H7O2) on Rh(211)", "what_changes": "the layer that covers the face", "about": "These values are gathered from the members' own records, and the series may have further members that aren't given here. A pair of members is compared in the methods that have both. The methods disagree on it if two put it in opposite orders, each by more than any stated margin, and it's otherwise too close to tell if one is within that margin. Signs are counted likewise. A percentage is null where the mean size is within the margin. Agreement between methods doesn't show that they're right.", "quantities": [{"quantity": "the top above the reactants, in eV", "methods_and_checks": ["Plane-wave PAW DFT. rev-vdW-DF2 made the structures and vibrations, from starts that learned potentials proposed, and r²SCAN+rVV10, optB88-vdW and RPBE are single points on those structures. optB88-vdW is close kin to rev-vdW-DF2, so their agreement shows little. RPBE has no dispersion, so it binds large fragments too weakly, to the slab and to each other. A star marks what is adsorbed. Energies are electronic, with no zero-point energy unless they say so. PET-MAD ran with D3 dispersion. A covered cell keeps its whole layer, and no barrier to getting through that is counted. Against 15 barriers of small molecules on Ru, Rh, Ir and NiAl, derived from measurements (three are those of functionals that match molecular beams, one of them RPBE), the mean absolute error was 0.41 eV (46% of the mean size) in rev-vdW-DF2, 0.50 (55%) in r²SCAN+rVV10, 0.35 (39%) in optB88-vdW and 0.16 (18%) in RPBE. On average rev-vdW-DF2 put the 7 from the gas 0.56 eV (77%) too low, the 5 splittings on the surface 0.29 eV (31%) too low and the 3 recombinations 0.28 eV (22%) too high. In rev-vdW-DF2, 29 differences between them of over 0.2 eV (0.87 on average) were 58% off, and 86% had the right sign. So rev-vdW-DF2 missed our pass mark (0.2 eV and 25%, with differences under 50% off and 85% right in sign). RPBE met it. Trends between faces are barely tested. No measured case had a halogen, a precursor or a large ligand, or was on Mo or a silicide. That check is of clean faces. Among spectators only two values were checked, water's binding among O on Ru and CO's barrier to burning among O on Rh (with 0.44 of a layer, against the measured 0.5), and the mean absolute error was 0.18 eV (20% of the mean size) in rev-vdW-DF2, 0.33 (37%) in r²SCAN+rVV10, 0.18 (21%) in optB88-vdW and 0.27 (30%) in RPBE. These are too few for a pass."], "members": [{"member": "none", "note": "On the lowest proposed path DFT couldn't converge this step's saddle, so the barrier is only an estimate, which may be too high or too low.", "r²SCAN+rVV10": 0.45, "optB88-vdW": 0.75, "RPBE": 1.07}, {"member": "O*, 14 in the cell, or 7.9 a nm²", "note": "On the lowest proposed path DFT couldn't converge this step's saddle, so the barrier is only an estimate, which may be too high or too low. Its own record lists doubts. ", "r²SCAN+rVV10": 2.67, "optB88-vdW": 3.05, "RPBE": 4.03}]}]}